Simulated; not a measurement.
{"formula": "K2NiF6", "space_group": "Fm-3m", "property": "dielectric response", "method": {"name": "r²SCAN+U (U = 2.4 eV on Ni) perturbation theory, at 0 K", "program": "dft", "known_error": "In our tests against measurements, in r²SCAN without a U, electronic permittivities under 5, in transition metals' compounds, were typically 10% off (4 crystals), and static ones under 20 were 4% off (85, mostly measured at room temperature)."}, "notes": ["The indices and the reflectance, at normal incidence, hold well below the gap and above the vibrations, and the polarisability is by Clausius and Mossotti's relation.", "Tensors have x along a and y in the plane of a and b, and a Born tensor is that of the atom at its site's listed position, with a row for each direction of the field.", "The listed frequencies are harmonic, at Γ and transverse, with each degenerate set given once. Stability away from Γ wasn't calculated.", "The remaining notes are on the crystal's structure and ground state.", "In a compound of low-spin Fe, Co or Ni without moments, the gap in r²SCAN+U can be too wide as well as too narrow."], "values": {"static_permittivity": 4.83, "electronic_permittivity": 2.29, "ionic_permittivity": 2.53, "refractive_index": 1.51, "principal_refractive_indices": [1.514, 1.514, 1.514], "birefringence": 0.0, "reflectance_below_the_gap": 0.042, "electronic_polarisability_Å3_per_formula_unit": 9.35, "static_permittivity_tensor": [[4.83, 0, 0], [0, 4.83, 0], [0, 0, 4.83]], "electronic_permittivity_tensor": [[2.29, 0, 0], [0, 2.29, 0], [0, 0, 2.29]], "born_charges_e": [{"site": "K", "mean": 1.17}, {"site": "Ni", "mean": 2.1}, {"site": "F", "mean": -0.74, "tensor": [[-1.25, 0, 0], [0, -0.49, 0], [0, 0, -0.49]]}], "infrared_active_frequencies_cm-1": [129, 354, 655], "permittivity_that_each_adds": [2.29, 0.02, 0.22], "other_optical_frequencies_cm-1": [83, 127, 259, 307, 525, 577], "highest_polar_longitudinal_frequency_cm-1": 688}, "measured": ["Measured: highest zone-centre phonon 658 cm⁻¹ (nu3 Ni-F stretch)."], "structure": {"cell": {"a": 8.041}, "sites": [["K", "8c", 0.25, 0.25, 0.25], ["Ni", "4a", 0, 0, 0], ["F", "24e", 0.221, 0, 0]], "relaxed_in": "r²SCAN+U (U = 2.4 eV on Ni)", "starting_structure": "a calculated one from the Materials Project"}, "ground_state": {"method": "r²SCAN+U", "program": "dft", "energy_above_hull_meV_per_atom": 0, "magnetic_order": "none"}, "notes_on_the_results": {"notes": ["Of the 2.53 that the ions add to the mean permittivity, 2.29 comes from the vibration at 129 cm⁻¹ (kinetic energy 69% K, 20% F and 11% Ni) and 0.22 from that at 655 cm⁻¹ (53% F and 47% Ni). The polar vibrations' mean frequency, weighted by what each adds and taken over inverse squares, is 136 cm⁻¹.", "The lowest optical vibration's kinetic energy is 100% F, and the highest one's 53% F and 47% Ni.", "The structure's symmetry forbids piezoelectricity."]}, "run_times": {"this_property": ["r²SCAN+U DFPT Γ-point phonons, permittivity and Born charges with their ground state (9 atoms, 5×5×5 k-mesh, further k-points of its own for the field's response): 22 s on 16 vCPUs (AMD EPYC)."]}}